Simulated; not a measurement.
{"formula": "HfNb2In", "space_group": "Imm2", "property": "orbital make-up of the electronic states", "method": {"name": "r²SCAN, with Löwdin's projections of the states", "program": "our DFT code", "known_error": "In our tests on 61 crystals, our DFT code and VASP agreed within 0.05 eV on a centre and 1 point on a share nine times in ten, but another choice of orbitals often changes a share by 10 to 60% of itself, and typically moves a centre by 0.1 eV, or by 0.3 for an early metal's d and 0.7 for a metal's p."}, "notes": ["Our DFT code projects the states on free atoms' orbitals, made orthogonal by Löwdin's method, and our own script averages over energy, so counts and shares are approximate.", "A shell's centre is the mean energy of the middle 80% of its filled states, over all its element's atoms, and its marks are the means around their 10% and 90% points. Its count includes its share of the bonds, so a formally empty shell has one too.", "Energies are from the Fermi level, and states are counted down to −17 eV. A shell may have gaps between its marks, so its centre is a mean and needn't be a level. Weight in a distant band can pull a mark far out, and the centre too.", "Densities of states are of both spins, and are converged to about 5%, except beside narrow peaks and in dips. Those at the Fermi level are averaged over about 0.1 eV, so beside a steep edge they take in its tail.", "The rest of the states lies in shells that aren't named, such as most elements' outer s, or in no orbital, as between the atoms. Most metals' empty p shells aren't projected on, so their neighbours' counts and shares take in part of that weight.", "These states are calculated without spin–orbit coupling, which would split Hf 5d and In 5p."], "structure": {"cell": {"a": 3.674, "b": 4.767, "c": 9.017}, "sites": [["Hf", "2a", 0, 0, 0], ["Nb", "2a", 0, 0, 0.4718], ["Nb", "2b", 0, 0.5, 0.7465], ["In", "2b", 0, 0.5, 0.2334]], "relaxed_in": "r²SCAN", "starting_structure": "a calculated one from the Alexandria database"}, "values": {"filled_shells": {"Hf 5d": {"electrons_per_atom": 2.9, "centre_eV": -1.65, "lower_mark_eV": -4.2, "upper_mark_eV": -0.3}, "Nb 4d": {"electrons_per_atom": 4.3, "centre_eV": -1.52, "lower_mark_eV": -3.6, "upper_mark_eV": -0.3}, "In 5s": {"electrons_per_atom": 1.0, "centre_eV": -6.36, "lower_mark_eV": -7.6, "upper_mark_eV": -3.5}, "In 5p": {"electrons_per_atom": 2.3, "centre_eV": -2.57, "lower_mark_eV": -4.7, "upper_mark_eV": -0.6}}, "states_at_the_fermi_level_per_eV_per_atom": 1.03, "mean_states_per_eV_per_atom_in_ranges_from_the_fermi_level": {"−1.5 to 0 eV": 1.22, "−0.3 to 0 eV": 1.0, "0 to 0.3 eV": 0.87, "0 to 1.5 eV": 0.63}, "shares_at_the_fermi_level_percent": {"Nb 4d": 53, "Hf 5d": 27, "In 5p": 8, "In 5s": 1, "the rest": 10}, "states_at_the_fermi_level_per_eV_per_atom_of_its_element": {"Hf 5d": 1.14, "Nb 4d": 1.1, "In 5s": 0.041, "In 5p": 0.34}}, "ground_state": {"method": "r²SCAN", "program": "our DFT code", "energy_above_hull_meV_per_atom": 88, "magnetic_order": "none"}, "notes_on_the_results": {"notes": ["Within 1.5 eV of the Fermi level the density of states, per eV and atom and averaged over about 0.1 eV, is highest (1.65) at −0.50 eV. It stays above half of that from −1.73 to +0.18 eV, which reaches beyond those 1.5 eV. Within 1.5 eV of the Fermi level it is lowest (0.38) at +0.90 eV."]}, "run_times": {"this_property": ["Our DFT code, r²SCAN single point with density of states (4 atoms, 10×10×10 k-mesh, 19×19×19 k-mesh for the density of states): 35 s on 16 vCPUs (Intel Xeon)."]}}